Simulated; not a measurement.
{"formula": "Sr4Al6WO16", "space_group": "I-43m", "property": "Raman spectrum", "method": {"name": "harmonic modes at Γ, from force constants, Born charges and Raman tensors by perturbation theory in r²SCAN, with Placzek's formula for a powder's areas at 532 nm and 300 K, off resonance", "program": "The DFT code, with our own scripts for the modes, their symmetries and their areas", "known_error": "In our tests on 40 insulators, half of 110 measured Raman lines were met within 1.4%, and nine in ten within 7%; none of those crystals had an imaginary mode at Γ."}, "notes": ["Strongest means of largest area. Widths aren't calculated, and a narrow line may stand taller.", "Only a few kinds of bond are examined in naming a mode's motion, so it may also stretch others.", "Polar modes are given at their transverse frequencies, with only the Raman area that is scattered within about 15 cm⁻¹ of those. Their longitudinal and oblique waves scatter at other frequencies, and are left out of the lines, the total and the shares.", "The values leave out spin–orbit coupling.", "The remaining notes are on the crystal's structure and ground state.", "In a wide-gap oxide of Ti, V, Nb, Ta, Mo or W, the gap in r²SCAN is typically 0 to 15% below the measured edge of absorption, by our tests."], "caution": "Some of these results are doubtful; see the notes after them.", "values": {"lines_allowed_by_symmetry": 22, "strongest_line_cm-1": null, "strongest_line_percent_of_area": null, "strongest_line_efficiency_1e-9_per_cm_per_sr": null, "total_efficiency_1e-9_per_cm_per_sr": null, "lines": [{"frequency_cm-1": 61, "symmetry": "T2", "area_percent_of_strongest": null, "kinetic_energy_and_motion": "W 39%, Sr 27%, O 23%"}, {"frequency_cm-1": 96, "symmetry": "A1", "area_percent_of_strongest": null, "kinetic_energy_and_motion": "O 56%, Sr 44%"}, {"frequency_cm-1": 115, "symmetry": "E", "area_percent_of_strongest": null, "kinetic_energy_and_motion": "Sr 100%"}, {"frequency_cm-1": 134, "symmetry": "T2", "area_percent_of_strongest": null, "kinetic_energy_and_motion": "Sr 49%, O 43%"}, {"frequency_cm-1": 139, "symmetry": "A1", "area_percent_of_strongest": null, "kinetic_energy_and_motion": "Sr 56%, O 44%"}, {"frequency_cm-1": 146, "symmetry": "T2", "area_percent_of_strongest": null, "kinetic_energy_and_motion": "Sr 59%, O 24%"}, {"frequency_cm-1": 157, "symmetry": "T2", "area_percent_of_strongest": null, "kinetic_energy_and_motion": "O 61%, Sr 23%"}, {"frequency_cm-1": 292, "symmetry": "T2", "area_percent_of_strongest": null, "kinetic_energy_and_motion": "O 98%"}, {"frequency_cm-1": 297, "symmetry": "E", "area_percent_of_strongest": null, "kinetic_energy_and_motion": "O 100%"}, {"frequency_cm-1": 299, "symmetry": "T2", "area_percent_of_strongest": null, "kinetic_energy_and_motion": "O 79%, W 17%"}, {"frequency_cm-1": 329, "symmetry": "E", "area_percent_of_strongest": null, "kinetic_energy_and_motion": "O 100%"}, {"frequency_cm-1": 370, "symmetry": "T2", "area_percent_of_strongest": null, "kinetic_energy_and_motion": "O 91%"}, {"frequency_cm-1": 373, "symmetry": "A1", "area_percent_of_strongest": null, "kinetic_energy_and_motion": "O 100%"}, {"frequency_cm-1": 378, "symmetry": "T2", "area_percent_of_strongest": null, "kinetic_energy_and_motion": "O 56%, Al 43%"}, {"frequency_cm-1": 401, "symmetry": "E", "area_percent_of_strongest": null, "kinetic_energy_and_motion": "O 95%"}, {"frequency_cm-1": 481, "symmetry": "E", "area_percent_of_strongest": null, "kinetic_energy_and_motion": "Al 85%, O 15%"}, {"frequency_cm-1": 606, "symmetry": "T2", "area_percent_of_strongest": null, "kinetic_energy_and_motion": "Al 84%, O 15%"}, {"frequency_cm-1": 665, "symmetry": "T2", "area_percent_of_strongest": null, "kinetic_energy_and_motion": "Al 81%, O 19%; stretches Al–O"}, {"frequency_cm-1": 880, "symmetry": "T2", "area_percent_of_strongest": null, "kinetic_energy_and_motion": "O 76%, Al 23%; stretches Al–O"}, {"frequency_cm-1": 883, "symmetry": "T2", "area_percent_of_strongest": null, "kinetic_energy_and_motion": "O 88%; stretches W–O"}, {"frequency_cm-1": 938, "symmetry": "E", "area_percent_of_strongest": null, "kinetic_energy_and_motion": "O 90%; stretches Al–O"}, {"frequency_cm-1": 997, "symmetry": "A1", "area_percent_of_strongest": null, "kinetic_energy_and_motion": "O 100%; stretches W–O"}], "optical_modes_by_where_symmetry_allows_them": {"Raman": "4A1 + 6E", "Raman and infrared": "12T2", "neither Raman nor infrared": "2A2 + 8T1"}, "mean_electronic_permittivity": 2.61}, "structure": {"cell": {"a": 9.533}, "sites": [["Sr", "8c", 0.2469, 0.2469, 0.2469], ["Al", "12d", 0.25, 0.5, 0], ["W", "2a", 0, 0, 0], ["O", "8c", 0.3927, 0.3927, 0.3927], ["O", "24g", 0.1583, 0.1583, 0.4965]], "relaxed_in": "r²SCAN", "starting_structure": "a calculated one from the Materials Project"}, "ground_state": {"method": "r²SCAN", "program": "dft", "energy_above_hull_meV_per_atom": 22, "magnetic_order": "none"}, "notes_on_the_results": {"notes": ["By the unsettled areas, the line of largest area, at 997 cm⁻¹ and of symmetry A1, has an efficiency of 35.2 × 10⁻⁹ per cm and steradian, and 37% of the area of all the transverse lines. Together, they have 95.0 × 10⁻⁹ per cm and steradian.", "No strongest line or area counts as a value, since the structure is unstable as calculated.", "In the vibration at 997 cm⁻¹, with the largest move of an atom taken as 0.1 Å, the first-order changes of length include +0.10 Å for W–O (1.77 Å long) and −0.10 to 0.00 Å for Sr–O (2.41 to 2.71 Å long, and changing most at 2.41).", "For the three strongest lines by the unsettled areas, the sites with at least 15% of the kinetic energy are: O1 (100%) in the A1 line at 997 cm⁻¹; O1 (98%) in the E line at 297 cm⁻¹; O1 (84%) in the T2 line at 883 cm⁻¹. An element's sites are numbered in the structure's order.", "An imaginary frequency means that in r²SCAN the crystal would distort along that vibration. Moving the atoms along the vibration at 69i cm⁻¹ would lower the space group to I-4, R3 or Cm, or further, depending on how its components are combined.", "An imaginary mode, T1 at 69i cm⁻¹, isn't Raman-active, and so isn't among the lines.", "Its harmonic spectrum, by frozen waves, has a mode of 81i cm⁻¹ at N, so the crystal may distort at 0 K, and all of this is for the undistorted structure."]}, "run_times": {"this_property": ["r²SCAN DFPT Γ-point phonons, permittivity and Born charges with their ground state (27 atoms, 3×3×3 k-mesh, further k-points of its own for the field's response): 86 s on 16 vCPUs (AMD EPYC).", "r²SCAN DFPT Raman tensors and χ⁽²⁾ with their ground state (27 atoms, 2×2×2 k-mesh, 3×3×3 k-mesh for the density and further k-points of its own for the field's response): 48 s on 16 vCPUs (AMD EPYC).", "Together these used 36 vCPU-minutes."]}}